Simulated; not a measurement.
{"formula": "Ca6In2O", "space_group": "Fm-3m", "property": "barrier to an atom's migration", "of": {"atom": "O", "mechanism": "interstitial", "path": "the easiest"}, "method": {"name": "r²SCAN in a supercell, on paths from nudged elastic bands in the learned potential PET-OMat", "program": "The DFT code, with UPET 0.3.1 and ASE 3.30 for the paths", "known_error": ""}, "notes": ["The barrier is the least energy, above the lowest form of one isolated interstitial, at which the hops that were found join into an endless path. The energy to make the interstitial, its binding to other defects, and zero-point motion are left out.", "The supercell has 72 atoms and repeats every 14.1 Å, with the crystal's lattice held. The interstitial is neutral, since the crystal is a metal.", "The potential's own figures, the hops' lengths and the size corrections come from structures that the learned potential PET-OMat relaxed and DFT didn't. The potential was trained on PBE.", "Each energy has its own size correction, for the strain between the defect and its periodic copies, which the potential finds in a cell of 288 atoms.", "The search follows a limited number of forms and hops, and can miss a lower path.", "Fixed settings of the search for hops, unless a run says otherwise: BFGS relaxes the defect's forms to 0.015 eV/Å or for 150 steps, whichever comes first. Each hop is first relaxed halfway along, in up to 5 of the roomiest ways past the atoms in between. Only hops that may bear on a barrier, and a few more, get a band, by one of those ways. Another way gets one only if its middle lies below that band's top, so a lower way can be missed. A band starts with 5 to 9 images between its ends, and has springs of 1 eV/Å² and the improved tangent. FIRE moves it to 0.3 eV/Å or for 25 steps, and then, with its top image climbing and looser limits for the others, to 0.04 eV/Å or for 80 steps. A band that passes a resting place is split there. A top image that hasn't settled is then moved on its own, by BFGS. A hop is given up if its ends relax to other places, if over 0.12 eV/Å is left on its top image, or if an atom jumps over 2.2 Å between images. In a larger cell BFGS relaxes each form and saddle to 0.01 eV/Å or for 110 steps, with a saddle kept from moving along its unstable mode, or along its band if none is found. It counts as lost there if its fastest atom's distance to one of its 4 nearest neighbours changes by over 0.3 Å. Any band still running 120 minutes into the search is stopped, and so is any relaxation at 180 minutes.", "Fixed settings of the denser bands in PET-OMat: up to 12 hops that still have no saddle, and may decide the easiest path or the barrier that was asked for, get such bands from two starts, and keep the lower. Those have 7 to 35 images between their ends, whatever number the run has set, and springs of 5 eV/Å². FIRE moves them whole for up to 250 steps, and only then do their top images climb, by BFGS. They are given up 220 minutes into the search, and in this potential the search's other two limits on time are 180 minutes longer than usual.", "Fixed settings of DFT's correction of a hop: it takes up to 10 quasi-Newton steps, which start from the potential's force constants and move no atom over 0.2 Å. They end once the next is predicted to change the energy by under 0.02 eV, or 0.06 after the last that is allowed, and that change is added. A saddle whose first forces reach 0.15 eV/Å (rms) is also tested by a step off it, if any step is left.", "The remaining notes are on the crystal's structure and ground state.", "r²SCAN can give a metal moments that are too large, or that the real one lacks, and can choose the wrong order."], "caution": "Some of these results are doubtful; see the notes after them.", "values": {"barrier_eV": 2.63, "path_crosses_the_crystal": "in all three directions", "hops_calculated_in_DFT": [{"between": "form B and form C", "length_Å": 1.76, "saddle_above_the_lowest_form_eV": 2.63}], "energy_above_the_lowest_form_eV": {"form A": 0.0, "form C": 2.56}, "neighbours_of_the_moving_atom": {"at_the_limiting_saddle": "3 Ca at 2.21 to 2.26 Å and 1 In at 2.32 Å", "nearest_other_atom_there": "Ca at 3.05 Å", "nearest_Ca_there_had_they_not_moved": "2.15 to 2.59 Å"}, "size_correction_in_the_barrier_eV": -0.05, "by_the_learned_potential_alone": {"barrier_eV": 2.37, "energies_along_the_limiting_hop_without_size_correction_eV": [2.17, 2.24, 2.35, 2.42, 2.37, 2.28, 2.26], "limiting_hop_bows_by_Å": 0.2}}, "structure": {"cell": {"a": 9.946}, "sites": [["Ca", "24e", 0.2406, 0, 0], ["In", "8c", 0.25, 0.25, 0.25], ["O", "4a", 0, 0, 0]], "relaxed_in": "r²SCAN", "starting_structure": "a calculated one from the Alexandria database"}, "ground_state": {"method": "r²SCAN", "program": "dft", "energy_above_hull_meV_per_atom": 46, "magnetic_order": "ferromagnetic", "kind_of_order_is_decided_in_this_method": false}, "notes_on_the_results": {"notes": ["As the potential relaxes it, without DFT, the interstitial can rest in several forms. Form A is at (0.00, 0.00, 0.50), with 6 Ca at 2.43 Å. Form B, which is 2.11 eV higher, is at (0.12, 0.24, 0.38), with 5 Ca at 2.22 to 2.55 Å and 1 In at 2.33 Å. Form C, which is 2.25 eV higher, is at (0.25, 0.25, 0.50), with 4 Ca at 2.33 Å and 2 In at 2.75 Å. Form D, which is 2.61 eV higher, is at (0.14, 0.36, 0.36), with 3 Ca at 2.18 Å and 1 In at 2.19 Å. Form E is 3.39 eV higher.", "The search found no way from form A onto the endless path that is as low as the path itself, whose forms lie about 2.1 eV or more above that one. That difference is part of the barrier, which therefore suits interstitials that have had time to settle among their forms. One that is already on the path moves more easily. For the other form, DFT's energy is that of a structure which the potential relaxed and DFT didn't, since DFT's forces on it were already small.", "The supercell's net moment is 13.3 μB with the interstitial at rest, and 11.6 at the saddle. Each was started from one pattern of spins, and other states of the spins or orbitals, which weren't searched, could shift the barrier.", "On the potential's interstitial and saddle, r²SCAN found forces of 0.07 eV/Å (rms). Relaxing them in r²SCAN moved atoms by up to 0.20 Å. That took 1 step for the interstitial and 1 step for the saddle.", "Of 10 candidate hops, the potential has a finished band for 2. The search dropped 3 of the 10 beforehand, for lying over about 5 eV halfway or for sliding to another resting place. Those with no finished band include one from form B to form D, of 1.21 Å, whose roughly relaxed middle lies at 2.43 eV (though its saddle is probably over 2.62).", "To the potential this lattice is squeezed, with a mean pressure of 0.8 GPa, which can shift its own values. PET-OMat takes no spins as input, and learned mostly from parallel ones.", "In the supercell the potential has 2.42 eV for the saddle that limits its own easiest path, and on the same structures, with no atom moved, a second potential, MACE-MPA-0, has 2.53 eV."]}, "run_times": {"this_property": ["The learned potential PET-OMat, relaxations and nudged elastic bands for an interstitial's hops, then single points of the smaller cell in MACE-MPA-0 (73 atoms, at least 2 paths, minima and saddles relaxed again with 289 atoms): 6.3 min on 16 vCPUs (AMD EPYC).", "The learned potential PET-OMat, finite-difference Hessian to precondition DFT's steps, 3 runs (73 atoms): 36 to 43 s each on 4 vCPUs (Intel Xeon), summing to 1.9 min.", "r²SCAN single point, 5 runs (73 atoms, 3×3×3 k-mesh, spin-polarised): 2.2 to 17 min each on 16 vCPUs, summing to 34 min.", "Together these used 11 vCPU-hours."]}}